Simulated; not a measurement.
{"formula": "Rb2UHfO6", "space_group": "Fm-3m", "property": "refractive index and optical absorption", "method": {"name": "r²SCAN by independent particles, moved to HSE06's gap, without excitons, local fields, phonons or spin–orbit coupling", "program": "dft", "known_error": "In our tests on 54 crystals with direct gaps over 1.2 eV, it missed the refractive index measured below the gap by 3% on average, while Abbe numbers were about a quarter too high, and absorption near the edge was often only half the measured."}, "notes": ["With an empty 5f shell, the real absorption can begin far under HSE06's gap. UO₃'s begins about 1 eV under it (Wei et al., Chem. Sci. 16, 6744, 2025), and uranyl salts absorb from 2.5 eV (Skrodzki et al., Sci. Rep. 8, 11629, 2018), though our HSE06 gives UO₂F₂ a gap of 5.0 eV. If p, d or f levels of uranium form a band edge, spin–orbit coupling mixes them, which can brighten a weak or forbidden transition, though not one that parity forbids. r²SCAN misplaces the f levels of uranium, so the transitions from or to them are unreliable.", "The onsets share the error of HSE06's gap. In our three tests on gaps that end in an empty f level, HSE06 without spin–orbit coupling lay 0 to 1.1 eV above the measured optical gap.", "The remaining notes are on the crystal's structure and ground state.", "Where empty 5f levels set the gap, that in r²SCAN can be far narrower than a hybrid functional's, and we haven't tested it against measurement.", "With spin–orbit coupling a gap in r²SCAN is usually too narrow, so it needn't be nearer the real one than the gap without."], "caution": "Some of these results are doubtful; see the notes after them.", "structure": {"cell": {"a": 8.419}, "sites": [["Rb", "8c", 0.25, 0.25, 0.25], ["U", "4a", 0, 0, 0], ["Hf", "4b", 0.5, 0.5, 0.5], ["O", "24e", 0.2497, 0, 0]], "relaxed_in": "r²SCAN", "starting_structure": "a calculated one from the Alexandria database"}, "values": {"refractive_index_at_long_wavelengths": 2.06, "electronic_permittivity": 4.23, "refractive_index_at_589_nm": 2.12, "abbe_number": 23, "onset_of_direct_absorption_at_1_per_μm_eV": 4.29, "onset_above_band_gap_eV": 0.56, "onset_of_direct_absorption_at_10_per_μm_eV": 4.36, "direct_absorption_at_589_nm_per_μm": 0, "efficiency_of_an_ideal_solar_cell_0.5_μm_thick_by_direct_absorption_percent": 0.1}, "ground_state": {"method": "r²SCAN", "program": "dft", "energy_above_hull_meV_per_atom": 30, "magnetic_order": "none"}, "notes_on_the_results": {"notes": ["Every transition is moved up by 1.52 eV, which makes the least direct gap 3.73 eV, as in HSE06. That is also its band gap.", "The transition across r²SCAN's least direct gap, at Γ, is forbidden or nearly so: its Kane energy 2|p|²/m is under 0.01 eV. The first transition at that point whose mean Kane energy is 1 eV or more lies 0.83 eV higher.", "Direct absorption that is under 1 per μm, but can still matter in a thick piece, begins at the least direct gap of 3.73 eV.", "Up to 11 eV, the mean ε₂, smoothed by 0.1 eV, has 5 peaks, of which the lowest in energy and the most prominent are 4.2 at 4.5 eV, 4.5 at 5.8 eV, 5.5 at 7.2 eV and 5.3 at 8.7 eV.", "Spin–orbit coupling, which is left out, narrows the least direct gap by 0.26 eV, and may move the onsets by as much."]}, "run_times": {"this_property": ["HSE06 single point with band energies (10 atoms, 4×4×4 k-mesh, bands at 2 k-points): 31 s on 16 vCPUs (Intel Xeon).", "r²SCAN single point with independent-particle optics (10 atoms, 5×5×5 k-mesh, 96 bands, k·p interpolation between the k-points): 37 s on 4 vCPUs (Intel Xeon).", "r²SCAN single point with independent-particle optics (10 atoms, 5×5×5 k-mesh, 1 k-point for the optics, 33 empty bands): 10 s on 4 vCPUs (Intel Xeon).", "Together these used 11 vCPU-minutes."]}}